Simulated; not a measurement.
{"material": "Nb(110) on GaN(11−20) (wurtzite structure)", "family": "metal films on ceramics with which they would react", "design": {"metal": "Nb(110)", "substrate": "GaN(11-20)"}, "interface": "Nb(110) on GaN(11−20) (wurtzite structure)", "metal_structure": "bcc", "model": "A clean film on a clean face, at 0 K. It is strained to a common cell with at least six of its atoms to a layer, and never to a smaller one or a multiple of that, even where the two lattices match, so it usually meets the face at many different sites. The work of adhesion is the work to part them, or twice the metal's surface energy if that is less. The contact angle follows from it by the Young–Dupré equation.", "method": "r²SCAN+rVV10 with PAW at 450 eV, in the DFT code. The learned potential PET-MAD searched for the face's reconstruction and the film's placing, and DFT relaxed the lowest that it found, with the ceramic's lower half held and the film's outer layers rigid. There is no dipole correction. Each material's crystal and surface energy, and an insulator's band edges, were calculated once beforehand, and aren't among this design's timed runs.", "check_against_measurements": {"summary": "This method failed its check. On 45 pairs that would react, changes in the work of adhesion were 1.3 J/m² from those of liquid drops, mostly read at second hand, where 0.45 was allowed and predicting none gives 0.94. Under half of the large changes had the right sign. The drops' works were divided by 0.78, for temperature. A real drop lies on the products of its reaction, while this film lies on the unreacted crystal. The angle was not scored, and the height and any barrier are unchecked.", "properties": {}}, "warnings": ["A barrier below about 1 eV may be no barrier at all, since r²SCAN's Fermi level stops near its own conduction edge, which lies up to 0.8 eV below HSE06's."], "work_of_adhesion_J_per_m2": 2.96, "work_to_part_J_per_m2": 2.96, "work_to_part_before_sides_relax_J_per_m2": 4.79, "work_to_part_by_PET_MAD_J_per_m2": 2.5, "given_back_as_sides_relax_J_per_m2": {"film": 0.48, "ceramic": 1.35}, "contact_angle_degrees": 79, "metal_surface_energy_J_per_m2": 2.48, "ceramic_surface_energy_mean_of_both_faces_J_per_m2": 2.18, "first_layer_above_highest_ceramic_atom_angstrom": 1.69, "first_layer_to_nearest_ceramic_atom": {"Nb–Ga": {"least_angstrom": 2.51, "mean_angstrom": 2.71, "film_atoms": 11, "film_atoms_near_the_least": 10, "near_means_within_angstrom": 0.35}, "Nb–N": {"least_angstrom": 2.07, "mean_angstrom": 2.5, "film_atoms": 11, "film_atoms_near_the_least": 8, "near_means_within_angstrom": 0.35}}, "in_the_top_angstrom_of_a_cell_of_the_bare_face": "2 N and 2 Ga", "area_angstrom2": 85.4, "film_principal_strains": [0.0067, 0.0039], "angle_as_laid_between_film_shortest_in_plane_bond_and_face_shortest_repeat_degrees": 10.1, "k_mesh": [5, 2, 1], "electron_barrier_with_HSE06_edges_eV": 0.83, "ceramic_HSE06_gap_on_its_mesh_eV": 3.25, "barrier_range_over_the_middle_atoms_eV": 0.23, "barrier_definition": "The bulk's HSE06 conduction edge, lined up on the electrostatic potential at the slab's middle atoms, less the slab's r²SCAN+rVV10 Fermi level. The range is the span of those atoms' line-ups. That span is between single sites of a thin, relaxed slab, and isn't the mean's error. In 173 test designs the innermost atoms alone moved the mean by at most about 0.25 eV.", "bulk_HSE06_and_r2SCAN_edges_seconds_on_16_CPUs": 12, "structure_relaxed_by_PET_MAD": {"cell_angstrom": [[-5.501, 0.0, 0.0], [0.0, -15.518, 0.0], [0.0, 0.0, 28.131]], "elements": ["Ga", "Ga", "Ga", "Ga", "Ga", "Ga", "N", "N", "N", "N", "N", "N", "Ga", "Ga", "Ga", "N", "N", "N", "Ga", "Ga", "Ga", "N", "N", "N", "Ga", "Ga", "Ga", "Ga", "Ga", "Ga", "N", "N", "N", "N", "N", "N", "Ga", "Ga", "Ga", "Ga", "Ga", "Ga", "N", "N", "N", "N", "N", "N", "Ga", "Ga", "Ga", "Ga", "Ga", "Ga", "N", "N", "N", "N", "N", "N", "Ga", "Ga", "Ga", "N", "N", "N", "Ga", "Ga", "Ga", "N", "N", "N", "Nb", "Nb", "Nb", "Nb", "Nb", "Nb", "Nb", "Nb", "Nb", "Nb", "Nb", "Nb", "Nb", "Nb", "Nb", "Nb", "Nb", "Nb", "Nb", "Nb", "Nb", "Nb", "Nb", "Nb", "Nb", "Nb", "Nb", "Nb", "Nb", "Nb", "Nb", "Nb", "Nb", "Nb", "Nb", "Nb", "Nb", "Nb", "Nb", "Nb", "Nb", "Nb", "Nb", "Nb"], "positions_angstrom": [[-3.49, -5.296, 5.707], [-3.49, -0.123, 5.707], [-3.49, -10.469, 5.707], [-2.012, -7.882, 5.707], [-2.012, -2.71, 5.707], [-2.012, -13.055, 5.707], [-3.68, -7.106, 5.5], [-3.68, -1.934, 5.5], [-3.68, -12.279, 5.5], [-1.822, -9.693, 5.5], [-1.822, -4.52, 5.5], [-1.822, -14.866, 5.5], [-4.595, -7.758, 7.051], [-4.595, -2.586, 7.051], [-4.595, -12.931, 7.051], [-4.59, -9.704, 7.08], [-4.59, -4.531, 7.08], [-4.59, -14.876, 7.08], [-0.906, -5.172, 7.051], [-0.906, -15.517, 7.051], [-0.906, -10.345, 7.051], [-0.912, -7.117, 7.08], [-0.912, -1.944, 7.08], [-0.912, -12.29, 7.08], [-3.668, -5.181, 8.689], [-3.668, -0.008, 8.689], [-3.668, -10.354, 8.689], [-1.834, -7.767, 8.689], [-1.834, -2.595, 8.689], [-1.834, -12.94, 8.689], [-3.668, -7.13, 8.689], [-3.668, -1.957, 8.689], [-3.668, -12.303, 8.689], [-1.834, -9.716, 8.689], [-1.834, -4.544, 8.689], [-1.834, -14.889, 8.689], [-0.926, -5.213, 10.237], [-0.91, 0.01, 10.268], [-0.921, -10.349, 10.282], [-4.585, -7.788, 10.272], [-4.598, -2.583, 10.244], [-4.573, -12.934, 10.252], [-0.923, -7.152, 10.349], [-0.909, -1.934, 10.245], [-0.91, -12.307, 10.304], [-4.572, -9.73, 10.361], [-4.625, -4.53, 10.249], [-4.574, -14.886, 10.289], [-3.721, -5.148, 11.8], [-3.669, -15.544, 11.88], [-3.676, -10.325, 12.009], [-1.806, -7.738, 12.008], [-1.835, -2.568, 11.787], [-1.799, -12.98, 11.892], [-3.655, -7.104, 11.843], [-3.661, -1.975, 11.844], [-3.612, -12.276, 11.818], [-1.821, -9.687, 11.906], [-1.905, -4.523, 11.757], [-1.828, -14.93, 11.905], [-4.465, -7.128, 13.545], [-4.448, -2.648, 13.461], [-4.51, -12.934, 13.328], [-4.455, -10.042, 13.887], [-4.653, -4.694, 13.496], [-4.61, -14.896, 13.425], [-1.215, -4.83, 13.455], [-0.962, -0.082, 13.526], [-0.994, -10.38, 13.481], [-1.022, -7.213, 13.816], [-0.854, -2.103, 13.367], [-0.908, -12.351, 13.538], [-3.382, -4.402, 15.366], [-1.046, -2.642, 15.345], [-3.917, -1.645, 15.985], [-2.65, -7.196, 15.458], [-0.24, -5.75, 15.586], [-2.802, -10.044, 15.446], [-0.015, -8.695, 15.386], [-2.096, -12.816, 15.358], [-5.142, -11.59, 15.502], [-1.636, -15.48, 16.129], [-4.528, -14.51, 15.447], [-4.979, -3.746, 17.898], [-2.473, -2.339, 18.022], [-0.01, -0.874, 18.054], [-4.412, -6.518, 17.872], [-1.926, -5.133, 17.882], [-4.021, -9.342, 17.832], [-1.45, -7.928, 17.857], [-3.533, -12.101, 17.893], [-1.053, -10.73, 17.849], [-3.097, -14.883, 18.088], [-0.517, -13.449, 17.94], [-3.504, -4.384, 20.301], [-1.004, -2.974, 20.301], [-4.004, -1.563, 20.301], [-3.004, -7.206, 20.301], [-0.503, -5.795, 20.301], [-2.504, -10.027, 20.301], [-0.003, -8.616, 20.301], [-2.004, -12.849, 20.301], [-5.005, -11.438, 20.301], [-1.504, -15.67, 20.301], [-4.504, -14.26, 20.301], [-5.005, -3.679, 22.631], [-2.504, -2.268, 22.631], [-0.003, -0.858, 22.631], [-4.504, -6.5, 22.631], [-2.004, -5.09, 22.631], [-4.004, -9.322, 22.631], [-1.504, -7.911, 22.631], [-3.504, -12.143, 22.631], [-1.004, -10.733, 22.631], [-3.004, -14.965, 22.631], [-0.503, -13.554, 22.631]]}, "structure_relaxed_by_DFT": {"cell_angstrom": [[-5.501, 0.0, 0.0], [0.0, -15.518, 0.0], [0.0, 0.0, 28.131]], "elements": ["Ga", "Ga", "Ga", "Ga", "Ga", "Ga", "N", "N", "N", "N", "N", "N", "Ga", "Ga", "Ga", "N", "N", "N", "Ga", "Ga", "Ga", "N", "N", "N", "Ga", "Ga", "Ga", "Ga", "Ga", "Ga", "N", "N", "N", "N", "N", "N", "Ga", "Ga", "Ga", "Ga", "Ga", "Ga", "N", "N", "N", "N", "N", "N", "Ga", "Ga", "Ga", "Ga", "Ga", "Ga", "N", "N", "N", "N", "N", "N", "Ga", "Ga", "Ga", "N", "N", "N", "Ga", "Ga", "Ga", "N", "N", "N", "Nb", "Nb", "Nb", "Nb", "Nb", "Nb", "Nb", "Nb", "Nb", "Nb", "Nb", "Nb", "Nb", "Nb", "Nb", "Nb", "Nb", "Nb", "Nb", "Nb", "Nb", "Nb", "Nb", "Nb", "Nb", "Nb", "Nb", "Nb", "Nb", "Nb", "Nb", "Nb", "Nb", "Nb", "Nb", "Nb", "Nb", "Nb", "Nb", "Nb", "Nb", "Nb", "Nb", "Nb"], "positions_angstrom": [[-3.49, -5.296, 5.707], [-3.49, -0.123, 5.707], [-3.49, -10.469, 5.707], [-2.012, -7.882, 5.707], [-2.012, -2.71, 5.707], [-2.012, -13.055, 5.707], [-3.68, -7.106, 5.5], [-3.68, -1.934, 5.5], [-3.68, -12.279, 5.5], [-1.822, -9.693, 5.5], [-1.822, -4.52, 5.5], [-1.822, -14.866, 5.5], [-4.595, -7.758, 7.051], [-4.595, -2.586, 7.051], [-4.595, -12.931, 7.051], [-4.59, -9.704, 7.08], [-4.59, -4.531, 7.08], [-4.59, -14.876, 7.08], [-0.906, -5.172, 7.051], [-0.906, -15.517, 7.051], [-0.906, -10.345, 7.051], [-0.912, -7.117, 7.08], [-0.912, -1.944, 7.08], [-0.912, -12.29, 7.08], [-3.668, -5.181, 8.689], [-3.668, -0.008, 8.689], [-3.668, -10.354, 8.689], [-1.834, -7.767, 8.689], [-1.834, -2.595, 8.689], [-1.834, -12.94, 8.689], [-3.668, -7.13, 8.689], [-3.668, -1.957, 8.689], [-3.668, -12.303, 8.689], [-1.834, -9.716, 8.689], [-1.834, -4.544, 8.689], [-1.834, -14.889, 8.689], [-0.93, -5.211, 10.244], [-0.907, 0.004, 10.275], [-0.92, -10.354, 10.282], [-4.59, -7.791, 10.27], [-4.598, -2.582, 10.252], [-4.567, -12.94, 10.256], [-0.922, -7.146, 10.318], [-0.908, -1.938, 10.232], [-0.902, -12.31, 10.289], [-4.574, -9.73, 10.336], [-4.63, -4.526, 10.234], [-4.571, -14.89, 10.278], [-3.727, -5.154, 11.794], [-3.653, -15.554, 11.88], [-3.671, -10.322, 12.003], [-1.819, -7.74, 11.979], [-1.835, -2.585, 11.785], [-1.783, -12.983, 11.897], [-3.662, -7.105, 11.814], [-3.657, -1.981, 11.831], [-3.597, -12.27, 11.793], [-1.821, -9.681, 11.866], [-1.911, -4.533, 11.751], [-1.819, -14.93, 11.886], [-4.489, -7.145, 13.522], [-4.447, -2.671, 13.458], [-4.476, -12.926, 13.32], [-4.444, -9.997, 13.839], [-4.646, -4.72, 13.477], [-4.595, -14.89, 13.398], [-1.235, -4.913, 13.46], [-0.945, -0.097, 13.522], [-0.99, -10.347, 13.466], [-1.04, -7.147, 13.723], [-0.842, -2.107, 13.327], [-0.892, -12.325, 13.52], [-3.395, -4.402, 15.408], [-1.058, -2.659, 15.314], [-3.934, -1.63, 15.922], [-2.658, -7.164, 15.458], [-0.227, -5.754, 15.594], [-2.773, -10.023, 15.442], [-0.016, -8.686, 15.373], [-2.089, -12.743, 15.342], [-5.081, -11.564, 15.481], [-1.706, -15.426, 16.057], [-4.553, -14.478, 15.424], [-4.992, -3.714, 17.84], [-2.485, -2.3, 17.962], [-0.022, -0.847, 17.978], [-4.396, -6.522, 17.846], [-1.933, -5.116, 17.85], [-4.031, -9.336, 17.815], [-1.459, -7.918, 17.831], [-3.525, -12.077, 17.859], [-1.071, -10.715, 17.822], [-3.118, -14.883, 18.041], [-0.524, -13.456, 17.888], [-3.512, -4.372, 20.19], [-1.012, -2.961, 20.19], [-4.012, -1.55, 20.19], [-3.012, -7.193, 20.19], [-0.511, -5.783, 20.19], [-2.512, -10.015, 20.19], [-0.011, -8.604, 20.19], [-2.012, -12.836, 20.19], [-5.012, -11.426, 20.19], [-1.512, -15.658, 20.19], [-4.512, -14.247, 20.19], [-5.012, -3.666, 22.52], [-2.512, -2.256, 22.52], [-0.011, -0.845, 22.52], [-4.512, -6.488, 22.52], [-2.012, -5.077, 22.52], [-4.012, -9.31, 22.52], [-1.512, -7.899, 22.52], [-3.512, -12.131, 22.52], [-1.012, -10.72, 22.52], [-3.012, -14.952, 22.52], [-0.511, -13.542, 22.52]]}, "notes_on_the_results": {"warnings": ["The ceramic's top, from which the height is taken, is at its highest N, and 0.38 Å above the bare face's. Of the atoms in its outer 1 Å, 2 of 6 N have risen by 0.27 to 0.38 Å, 5 of 6 Ga have risen by 0.21 to 0.27 Å and 1 of 6 N has sunk by 0.13 Å. The rest have kept their heights within 0.1 Å.", "By PET-MAD's energies of known phases, these two would react, by 0.56 eV an atom. This is their contact before any new phase has grown."]}, "run_times": ["search of a film's placings with PET-MAD (116 atoms): 108 s on 16 vCPUs (AMD EPYC).", "r²SCAN+rVV10 relaxation of a slab, 5 runs (44 to 116 atoms): 27 to 695 s each on 16 vCPUs (AMD EPYC, Intel Xeon).", "r²SCAN+rVV10 levels of a slab (116 atoms): 136 s on 16 vCPUs (Intel Xeon)."]}